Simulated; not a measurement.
{"formula": "ZnGeN2", "space_group": "Pna2_1", "property": "point defect", "of": {"defect": "N on Ge's site"}, "method": {"name": "HSE06 supercell at one k-point, with the atoms held where r²SCAN left them after a search in PBEsol, and corrected for its size", "program": "VASP 6.6.1, with our DFT code for the band gap and the permittivities, and pydefect 0.10.1 for the correction", "known_error": "This sort of defect wasn't checked systematically, but donors' levels deeper than 0.1 eV were 0.3 eV from measured ones on average, and anion vacancies' 0.5 eV."}, "notes": ["Charges from +1 to −1 were calculated, in a supercell of 64 atoms whose images lie 9.9 Å apart. There, at one k-point, VASP relaxed eight defect structures with PBEsol, and then, with r²SCAN, the best at each charge that the defect held. A relaxation stops, often at its first step in the second functional, once it is predicted to gain under 4 meV more in the first or 8 meV in the second, and that gain is counted. One that runs out of steps may have up to 50 meV left. The size correction (after Kumagai and Oba) uses a static permittivity of 9.6 to 10.5 by axis.", "Only the nearest neighbours are listed, so longer bonds may be left out.", "The remaining notes are on the crystal's structure and ground state.", "The gap in r²SCAN is typically 20 to 30% too narrow, by our tests."], "caution": "Some of these results are doubtful; see the notes after them.", "values": {"host_band_gap_eV": 3.25, "stable_charges": null, "transition_levels": [{"charges": "+1/0", "above_valence_band_eV": 1.93, "below_conduction_band_eV": 1.32}, {"charges": "0/-1", "above_valence_band_eV": 2.49, "below_conduction_band_eV": 0.76}]}, "structure": {"cell": {"a": 5.447, "b": 6.425, "c": 5.187}, "sites": [["Zn", "4a", 0.0837, 0.1245, 0], ["Ge", "4a", 0.0766, 0.6254, 0.0009], ["N", "4a", 0.0661, 0.61, 0.3596], ["N", "4a", 0.0979, 0.1403, 0.393]], "relaxed_in": "r²SCAN", "starting_structure": "a measured one from the Crystallography Open Database"}, "ground_state": {"method": "r²SCAN", "program": "our DFT code", "energy_above_hull_meV_per_atom": 0, "magnetic_order": "none"}, "notes_on_the_results": {"notes": ["VASP then ran HSE06 on three of the defect's structures and on the perfect cell, with the atoms held. Those are the states that were stable in r²SCAN or might become so, and the hybrid hasn't tested any other charge. The valence-band top is the perfect cell's highest level, moved by r²SCAN's step from its k-point to the true top, and the gap of 3.3 eV is HSE06's by our DFT code.", "The study in r²SCAN has these doubts. A separate search, for the crystal's doping limits, found this defect lower, with a formation energy at the valence-band top of 13.46 eV at a charge of −2. So which charges are stable isn't settled, nor is any level or energy that this undercuts. The hybrid ran only on its structures, so a level beside a charge of −2 isn't settled here either.", "As the Fermi level rises through the gap, the defect's charge seems to go from +1 to 0, then −1. (+1/0) lies 1.93 eV above the valence-band top and 1.32 eV below the conduction-band bottom. (0/−1) lies 2.49 eV above the valence-band top and 0.76 eV below the conduction-band bottom.", "Counting from the valence-band top, the study from r²SCAN's energies, in the same gap, has (+1/0) at 1.77 eV; (0/−1) at 2.54 eV.", "At a charge of +1, it has 4 N at 1.50 to 1.55 Å, where Ge had 4 N at 1.86 Å. At a charge of 0, with one unpaired electron and 78% of the atoms' spin on two N, it has 3 N at 1.43 to 1.47 Å, where Ge had 4 N at 1.86 Å, and lies 0.3 Å off the site. At a charge of −1, it has 3 N at 1.46 to 1.54 Å, where Ge had 4 N at 1.86 Å, and one N atom has moved 0.8 Å away from the defect's site.", "HSE06 often makes so wide a gap too narrow, by a few tenths of an eV or, in the widest, by over 2 eV, so levels may lie further from one edge or both than is given, and one just inside the true gap may be missed."]}, "run_times": {"this_property": ["Our DFT code, r²SCAN single point (16 atoms, 54 k-points): 8 s on 4 vCPUs (AMD EPYC).", "Our DFT code, HSE06 single point (16 atoms, 54 k-points): 57 s on 16 vCPUs (Intel Xeon).", "Our DFT code, r²SCAN single point with band energies (16 atoms, 108 k-points, bands at 4 k-points): 30 s on 4 vCPUs (Intel Xeon).", "Our DFT code, r²SCAN DFPT Γ-point phonons, permittivity and Born charges with their ground state (16 atoms, 96 k-points, 800-point k-mesh for the field's response in a reduced basis): 14 min on 16 vCPUs (AMD EPYC).", "pydefect, finite-size charge corrections, 9 runs: 2 to 3 s each on 4 vCPUs (AMD EPYC), summing to 20 s.", "Its runs, timed or not, include those on the perfect crystal, and the semilocal search for the defect's structures."]}}